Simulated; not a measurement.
{"formula": "PuSn2Sb", "space_group": "P4/mmm", "property": "plasma frequency and Fermi velocity", "method": {"name": "r²SCAN+rVV10", "program": "The DFT code and BoltzTraP2 26.3.1", "known_error": "In our tests on 28 metals, its plasma frequencies missed the measured ones by 13% in the median and were mostly too high, most of all in the magnets Fe and FeSn, at 1.7 and 2.6 times the measured."}, "notes": ["The sums over the Fermi surface are at 300 K, without spin–orbit coupling, averaged over magnetic domains. The plasma frequency is Drude's, unscreened. All electrons are taken to have one mean free path λ, which isn't calculated. Correlations that make electrons heavier are left out.", "In reality an actinide's 5f bands are much changed by spin–orbit coupling and by correlation, which are left out, so these figures are only a rough guide wherever those bands reach the Fermi level.", "These are the figures of the magnetic order that is given, and can change much with that order.", "The remaining notes are on the crystal's structure and ground state.", "A partly filled 5f shell has several states in r²SCAN, and a calculation can end in one that is up to 0.1 eV per atom above the lowest, with another gap and another ranking of the magnetic orders. In our tests, r²SCAN's volumes for metals with moments on plutonium ran from 6% too small to 10% too large.", "The ground state's moments on plutonium are the spins alone, without the orbital moments that spin–orbit coupling brings. The real moments on plutonium, and their order, may be quite different, and in many such metals they vanish.", "DFT can miss strong correlation in the 5f bands of plutonium, so the real states at the Fermi level may be quite different.", "r²SCAN+rVV10 can give a metal moments that are too large, or that the real one lacks, and can choose the wrong order."], "caution": "Some of these results are doubtful; see the notes after them.", "values": {"plasma_frequency_eV": 4.76, "rms_fermi_velocity_1e5_m_per_s": 5.94, "resistivity_times_mean_free_path_1e-16_ohm_m2": 15.0, "lowest_plasma_frequency_eV": 4.73, "highest_plasma_frequency_eV": 4.83, "resistivity_times_mean_free_path_along_best_axis_1e-16_ohm_m2": 14.7, "resistivity_times_mean_free_path_along_worst_axis_1e-16_ohm_m2": 15.5}, "structure": {"cell": {"a": 4.563, "c": 4.873}, "sites": [["Pu", "1a", 0, 0, 0], ["Sn", "2e", 0, 0.5, 0.5], ["Sb", "1c", 0.5, 0.5, 0]], "relaxed_in": "r²SCAN+rVV10", "starting_structure": "a calculated one from the Alexandria database"}, "ground_state": {"method": "r²SCAN+rVV10", "program": "dft", "energy_above_hull_meV_per_atom": 11, "magnetic_order": "antiferromagnetic"}, "notes_on_the_results": {"notes": ["The plasma frequency is 4.73 eV in the ab plane and 4.83 along c, with a root mean square of 4.76. On their own k-mesh, these sums have 0.62 states per eV and atom at the Fermi level.", "The resistivity times λ is 14.7 × 10⁻¹⁶ Ω m² in the ab plane and 15.5 along c, with a harmonic mean of 15.0.", "A check of the slopes at some points suggests that the interpolation makes the plasma frequency about 4% too low.", "The remaining notes are on the crystal's structure and ground state.", "In its magnetic order, a distortion strains the crystal by up to 0.9%, which is averaged out in the structure that is given.", "Spin–orbit coupling takes the ground state's density of states at the Fermi level from 0.68 to 0.88 per eV per atom. So large a change may come from a sharp peak, and is then unreliable."]}, "run_times": {"this_property": ["r²SCAN+rVV10 single point with band energies, 23 runs (8 atoms, 448 k-points, spin-polarised): from 38 s (bands at 183 k-points) to 2.8 min (bands at 975 k-points) on 16 vCPUs, summing to 31 min.", "BoltzTraP2, band interpolation and Boltzmann transport, 4 runs (8 atoms, 16 bands): from 5 s (80 irreducible k-points) to 14 s (1,160 irreducible k-points) on 4 vCPUs (AMD EPYC), summing to 32 s.", "BoltzTraP2, band interpolation and Boltzmann transport, 2 runs (8 atoms, 16 bands): 55 s (3,240 irreducible k-points) and 5.4 min (8,778 irreducible k-points) on 32 vCPUs.", "Together these used 12 vCPU-hours."]}}